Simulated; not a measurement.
{"formula": "Gd2CCl2", "space_group": "P-3m1", "property": "lattice thermal conductivity", "of": {"temperature_K": 600}, "method": {"name": "the phonons' Boltzmann equation with three-phonon, four-phonon and isotope scattering but none by spins, and wave-like tunnelling between branches, on forces from r²SCAN+rVV10", "program": "The DFT code, phono3py 4.13 and FourPhonon 1.3, with our own scripts for the force constants", "known_error": "In our test of r²SCAN+rVV10 near 300 K on 14 crystals of layers or chains, and none of molecules, it was typically a factor of 1.4 from the measured value, and mostly too high. None of those was a metal or a magnet, or held hydrogen."}, "notes": ["The conductivity is a mean over directions, for the perfect lattice as it is at 0 K, whether or not that survives to this temperature.", "The force constants were fitted to the forces in 68 randomly displaced supercells, with Born charges found by perturbation theory with PBEsol, on the crystal as relaxed in that.", "Across weak bonds the value is the least sure: in three layered crystals, other random supercells moved it by 11 to 24%, and the ratio of the best direction to the worst by up to 37%.", "The strongest bonds set the cubic forces' share, which says little of a loosely held atom.", "The carriers' medians are weighted by the heat that each mode carries, and that of the free path needn't be the product of the other two. These medians follow whichever modes still carry the heat, so more scattering can raise them.", "The carriers' speed along a direction is only its part that way, and the figures that name no direction are of the mean.", "Branches are counted from the lowest at each wavevector.", "The phonons' mesh has 2,527 wavevectors, and a listed mode's share of the heat is that of all its equivalent wavevectors together. The modes nearest Γ also stand for the longer waves that the mesh misses, so their shares, and those of the lowest frequencies, depend on the mesh.", "Tunnelling between branches is in the conductivity, and is left out of the shares of the heat and of the medians.", "The heat capacity and the diffusivity too are the vibrations' alone.", "Wavevectors q are in the reciprocal axes of the conventional cell.", "The remaining notes are on the crystal's structure and ground state.", "r²SCAN+rVV10 can choose the wrong magnetic order, or give one to a crystal that really has none."], "caution": "Some of these results are doubtful; see the notes after them.", "structure": {"cell": {"a": 3.751, "c": 9.214}, "sites": [["Gd", "2d", "1/3", "2/3", 0.1486], ["C", "1a", 0, 0, 0], ["Cl", "2d", "1/3", "2/3", 0.6617]], "relaxed_in": "r²SCAN+rVV10", "starting_structure": "a measured one from the Crystallography Open Database"}, "values": {"conductivity_W_per_m_K": 2.9, "conductivity_by_axis_W_per_m_K": {"a": 4.0, "b": 4.0, "c": 0.73}, "isotopically_pure_conductivity_W_per_m_K": 2.9, "conductivity_in_100_nm_grains_W_per_m_K": 2.2, "conductivity_by_axis_within_one_100_nm_grain_W_per_m_K": {"a": 3.1, "b": 3.1, "c": 0.39}, "frequency_below_which_heat_is_carried_in_100_nm_grains_cm-1": {"50%": 64, "90%": 180}, "percent_of_heat_by_the_lowest_three_branches_in_100_nm_grains": 69, "lattice_thermal_diffusivity_mm2_per_s": 1.6, "isochoric_heat_capacity_MJ_per_m3_K": 1.8, "heat_carriers": {"median_free_path_nm": 20, "median_speed_km_per_s": 2.3, "median_lifetime_ps": 6.3, "percent_of_heat_capacity_that_carries_half_the_heat": 1.5}, "heat_carriers_along_the_best_direction": {"median_speed_km_per_s": 2.0, "median_lifetime_ps": 5.5, "percent_of_heat_capacity_that_carries_half_the_heat": 1.2}, "heat_carriers_along_the_worst_direction": {"median_speed_km_per_s": 1.9, "median_lifetime_ps": 59, "percent_of_heat_capacity_that_carries_half_the_heat": 0.03}, "frequency_below_which_heat_is_carried_cm-1": {"50%": 49, "90%": 166}, "percent_of_heat_by_frequency_cm-1": {"0 to 50": 52, "50 to 100": 26, "100 to 150": 10, "150 to 200": 5, "200 to 250": 1, "250 to 300": 1, "300 to 350": 2, "over 350": 4}, "percent_of_heat_by_branch": {"1": 23, "2": 19, "3": 34, "4": 6, "5": 4, "6": 2, "7 to 15": 12}, "modes_that_carry_the_most_heat": [{"branch": 3, "at": "q = (1/19, 0, 0)", "equivalent_wavevectors": 6, "frequency_cm-1": 25, "speed_km_per_s": 4.6, "lifetime_ps": 30, "percent_of_heat": 3.9}, {"branch": 3, "at": "q = (1/19, 0, 1/7)", "equivalent_wavevectors": 6, "frequency_cm-1": 27, "speed_km_per_s": 4.4, "lifetime_ps": 30, "percent_of_heat": 3.1}, {"branch": 3, "at": "q = (0, 1/19, 1/7)", "equivalent_wavevectors": 6, "frequency_cm-1": 26, "speed_km_per_s": 4.4, "lifetime_ps": 26, "percent_of_heat": 2.6}, {"branch": 3, "at": "q = (0, 0, 1/7)", "equivalent_wavevectors": 2, "frequency_cm-1": 13, "speed_km_per_s": 2.4, "lifetime_ps": 170, "percent_of_heat": 2.2}, {"branch": 3, "at": "q = (1/19, 1/19, 1/7)", "equivalent_wavevectors": 12, "frequency_cm-1": 44, "speed_km_per_s": 4.3, "lifetime_ps": 13, "percent_of_heat": 2.1}, {"branch": 1, "at": "q = (0, 1/19, 1/7)", "equivalent_wavevectors": 6, "frequency_cm-1": 13, "speed_km_per_s": 2.0, "lifetime_ps": 83, "percent_of_heat": 1.7}, {"branch": 2, "at": "q = (1/19, 0, 0)", "equivalent_wavevectors": 6, "frequency_cm-1": 15, "speed_km_per_s": 2.7, "lifetime_ps": 36, "percent_of_heat": 1.6}, {"branch": 3, "at": "q = (1/19, 1/19, 2/7)", "equivalent_wavevectors": 12, "frequency_cm-1": 44, "speed_km_per_s": 4.1, "lifetime_ps": 11, "percent_of_heat": 1.4}], "heat_capacity_weighted_anharmonic_linewidth_percent_of_frequency": 4.6, "cubic_forces_at_classical_thermal_displacements_percent_of_harmonic": 26, "four_phonon_percent_of_heat_carrying_phonons_scattering": 11, "tunnelling_percent_of_conductivity": 5}, "ground_state": {"method": "r²SCAN+rVV10", "program": "dft", "energy_above_hull_meV_per_atom": 13, "magnetic_order": "antiferromagnetic", "kind_of_order_is_decided_in_this_method": false}, "notes_on_the_results": {"notes": ["The forces are those of the antiferromagnetic state that was calculated, at 0 K. Its spins then have less symmetry than the crystal, so the fit averages the force constants over their domains, and misses the harmonic forces by 1.3%. Heat that the spins carry is left out, and so is their scattering of phonons. That scattering would lower the lattice's part, above all where the spins are disordered. In our test at 300 K, MnF₂, MnO and MnTe, and NiO and Fe₂O₃ with a U, came out at 0.7 to 1.4 times their measured conductivities, but Cr₂O₃ at 3.4 times.", "The conductivity would be 14% higher without four-phonon scattering, and 5% lower in the relaxation-time approximation.", "Our own correction for the longest sound waves, which phono3py's mesh samples poorly, gives 8% of the conductivity.", "The grains' walls are taken to scatter every phonon. The conductivity in grains includes 0.16 W/(m K) of tunnelling, which was calculated again with the walls' scattering added to the modes' widths. The values by axis within one grain include tunnelling.", "Tunnelling isn't calculated again for the mean values without four-phonon scattering and with one isotope of each element, but is held at 0.16 W/(m K).", "By the fitted force constants, the lowest optical mode at Γ is 84 cm⁻¹, moving the atoms mostly perpendicular to c, with 85% of its kinetic energy on Gd and 15% on Cl; and the lowest mode of the waves that double the cell, at A, is 14 cm⁻¹, moving the atoms mostly perpendicular to c, with 82% of its kinetic energy on Gd and 16% on Cl. Under 40 cm⁻¹ the fit can be off by tens of cm⁻¹, and can hide a weak instability. A mode can be low because its atoms are heavy, so these shares needn't show which atom is held most loosely.", "At 600 K its phonons are strongly damped. Heat then also shifts their frequencies, which is left out, and can change the value by a third or more.", "A separate calculation of its harmonic spectrum, by frozen waves, found no imaginary mode at its own wavevectors.", "The remaining notes are on the crystal's structure and ground state.", "The magnetic order is undecided, since the lowest states are too close to rank with confidence.", "The gap depends on the order: in r²SCAN+rVV10 and on the same k-points, another state, with a net moment of 14.0 μB per formula unit, has a gap that is 0.40 eV narrower.", "At its size, the gap in r²SCAN+rVV10 is typically 20 to 40% too narrow, by our tests, and can be under half the real one."]}, "run_times": {"this_property": ["Drawing of randomly displaced supercells: 2 s on 4 vCPUs (AMD EPYC).", "r²SCAN+rVV10 single point, 72 runs (spin-polarised): from 20 s (30 atoms, 10 k-points) to 97 s (50 atoms, 24 k-points) on 16 vCPUs, summing to 44 min.", "PBEsol single point, 2 runs (10 atoms, spin-polarised): 11 s (36 k-points) and 29 s (192 k-points) on 4 vCPUs (AMD EPYC).", "PBEsol relaxation, 2 runs (10 atoms, spin-polarised): 11 s (168 k-points, 2 steps) and 16 s (96 k-points, 9 steps) on 16 vCPUs (AMD EPYC).", "PBEsol single point with band energies, 3 runs (10 atoms, 168 k-points, spin-polarised): from 12 s (bands at 44 k-points) to 16 s (bands at 180 k-points) on 16 vCPUs, summing to 41 s.", "PBEsol DFPT permittivity and Born charges with their ground state (10 atoms, 168 k-points, further k-points of its own for the field's response, spin-polarised): 1.7 min on 16 vCPUs (AMD EPYC).", "phono3py and FourPhonon, phonon Boltzmann transport with three-phonon scattering and randomly sampled four-phonon processes, after a fit of force constants to given forces (5 atoms, 2,527 three-phonon q-points): 2.6 min on 16 vCPUs (Intel Xeon).", "Together these used 13 vCPU-hours."]}}